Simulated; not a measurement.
{"formula": "TiGe2O6", "space_group": "C2/c", "property": "point defect", "of": {"defect": "Ti on Ge's site"}, "method": {"name": "HSE06 supercell at one k-point, with the atoms held where r²SCAN left them after a search in PBEsol, and corrected for its size", "program": "VASP 6.6.1, with our DFT code for the band gap and the permittivities, and pydefect 0.10.1 for the correction", "known_error": "This sort of defect wasn't checked systematically, but donors' levels deeper than 0.1 eV were 0.3 eV from measured ones on average, and anion vacancies' 0.5 eV; it binds localised holes less deeply than our study in r²SCAN, by up to 2 eV in the widest gaps."}, "notes": ["Charges from +4 to −2 were calculated, in a supercell of 72 atoms whose images lie 10.0 Å apart. There, at one mean-value k-point, away from Γ, VASP relaxed 23 defect structures with PBEsol, and then, with r²SCAN, the best at each charge that the defect held. A relaxation stops, often at its first step in the second functional, once it is predicted to gain under 4 meV more in the first or 8 meV in the second, and that gain is counted. One that runs out of steps may have up to 50 meV left. The size correction (after Kumagai and Oba) uses a static permittivity of 9.3 to 13.0 by axis.", "VASP then ran HSE06 on four of the defect's structures and on the perfect cell, with the atoms held. Those are the states that were stable in r²SCAN or might become so, with any other spin that lay lowest in PBEsol but that neither of the two could hold, and the hybrid hasn't tested any other charge. The valence-band top is the perfect cell's highest level, moved by r²SCAN's step from its k-point to the true top, and the gap of 5.1 eV is HSE06's by our DFT code.", "An electron that might trap itself beside it wasn't sought. Only the nearest neighbours are listed, so longer bonds may be left out.", "In such a compound of Ti, HSE06's gap may be too wide as well as too narrow, and the levels' depths err with it.", "The remaining notes are on the crystal's structure and ground state.", "In a wide-gap oxide of Ti, V, Nb, Ta, Mo or W, the gap in r²SCAN is typically 0 to 15% below the measured edge of absorption, by our tests."], "caution": "Some of these results are doubtful; see the notes after them.", "structure": {"cell": {"a": 9.968, "b": 8.89, "c": 5.554, "beta": 109.84}, "sites": [["Ti", "4e", 0, 0.1019, 0.25], ["Ge", "8f", 0.2049, 0.4139, 0.2571], ["O", "8f", 0.1075, 0.0681, 0.6252], ["O", "8f", 0.1346, 0.4768, 0.9442], ["O", "8f", 0.1418, 0.23, 0.2448]], "relaxed_in": "r²SCAN", "starting_structure": "a calculated one from the Alexandria database"}, "values": {"host_band_gap_eV": 5.13, "stable_charges": null, "transition_levels": [{"charges": "+3/0", "above_valence_band_eV": null, "below_conduction_band_eV": null}]}, "ground_state": {"method": "r²SCAN", "program": "our DFT code", "energy_above_hull_meV_per_atom": 51, "magnetic_order": "none"}, "notes_on_the_results": {"notes": ["The study in r²SCAN has these doubts. The closed shell at a charge of +2 came out unstable beside a stable open one, from whose structure it wasn't started. So a lower form or spin of it may have been missed, and its energy and levels aren't settled. A hole traps itself beside it by 0.74 eV, and in the perfect crystal by 0.80 eV, so the defect hardly binds it, and the energy and levels at a charge of +1 aren't counted. The hybrid ran only on its structures, so a level beside a charge of +2 and +1 isn't settled here either.", "As the Fermi level rises through the gap, the defect's charge seems to go from +3 to 0. (+3/0) isn't settled, and came out 0.75 eV above the valence-band top and 4.38 eV below the conduction-band bottom. It takes more than one electron at once (negative U), and there the charge +2 lies 0.18 eV higher and +1 lies 0.22 eV higher. No negative state was found to be stable in the gap.", "Counting from the valence-band top, the study from r²SCAN's energies, in the same gap, has (+3/+1) at 0.66 eV; (+1/0) at 0.75 eV. That study's energy at a charge of +1 isn't plain r²SCAN's, whose self-interaction tends to spread a carrier. The trapped hole's energy is taken from its orbital, as calculated in the same structure without that carrier. Not all of that study's levels are settled.", "At a charge of 0, it has 4 O at 1.80 to 1.88 Å, where Ge had 4 O at 1.73 to 1.77 Å. At a charge of +3, with one unpaired electron and 91% of the atoms' spin on two O, it has 5 O at 1.75 to 2.12 Å, where Ge had 4 O at 1.73 to 1.77 Å, and lies 0.6 Å off the site, and one O atom has moved 1.4 Å off its site, and two O have formed a bond of 1.35 Å.", "At a charge of +3, HSE06 leaves a force of 1.0 eV/Å, net of any in the perfect cell, on an atom, so that state might gain up to some tenths of an eV by relaxing. With self-interaction taken out, the study in r²SCAN traps a hole 0.75 eV from the valence-band top, at a charge of +1. Methods can differ by half an eV or more on such a carrier, even on one structure.", "At a charge of +4 and +2 at least one starting structure didn't settle, or rearranged the whole cell, and is left out. Where Ti has a partly filled d or f shell, its levels are less sure, since its structures and spins come from semilocal functionals, and a hybrid too can misplace such a shell."]}, "run_times": {"this_property": ["Our DFT code, r²SCAN single point (18 atoms, 36 k-points): 8 s on 4 vCPUs (AMD EPYC).", "Our DFT code, HSE06 single point with band energies (18 atoms, 30 k-points, bands at 3 k-points): 69 s on 16 vCPUs (AMD EPYC).", "Our DFT code, r²SCAN single point with band energies (18 atoms, 90 k-points, bands at 4 k-points): 14 s on 4 vCPUs (AMD EPYC).", "Our DFT code, r²SCAN DFPT Γ-point phonons, permittivity and Born charges with their ground state (18 atoms, 36 k-points, further k-points of its own for the field's response): 34 s on 16 vCPUs (AMD EPYC).", "pydefect, finite-size charge corrections, 31 runs: 1 to 4 s each on 4 vCPUs, summing to 71 s.", "Its runs, timed or not, include those on the perfect crystal, and the semilocal search for the defect's structures."]}}